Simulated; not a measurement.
{"formula": "CaYCu2Si2", "space_group": "P-3m1", "property": "orbital make-up of the electronic states", "method": {"name": "r²SCAN, with Löwdin's projections of the states", "program": "our DFT code", "known_error": "In our tests on 61 crystals, our DFT code and VASP agreed within 0.05 eV on a centre and 1 point on a share nine times in ten, but another choice of orbitals often changes a share by 10 to 60% of itself, and typically moves a centre by 0.1 eV, or by 0.3 for an early metal's d and 0.7 for a metal's p."}, "notes": ["Our DFT code projects the states on free atoms' orbitals, made orthogonal by Löwdin's method, and our own script averages over energy, so counts and shares are approximate.", "A shell's centre is the mean energy of the middle 80% of its filled states, over all its element's atoms, and its marks are the means around their 10% and 90% points. Its count includes its share of the bonds, so a formally empty shell has one too.", "Energies are from the Fermi level, and states are counted down to −12 eV, or −17 for Y 4d and Si 3p. A shell may have gaps between its marks, so its centre is a mean and needn't be a level. Weight in a distant band can pull a mark far out, and the centre too.", "Densities of states are of both spins, and are converged to about 5%, except beside narrow peaks and in dips. Those at the Fermi level are averaged over about 0.1 eV, so beside a steep edge they take in its tail.", "The rest of the states lies in shells that aren't named, such as most elements' outer s, or in no orbital, as between the atoms. Most metals' empty p shells aren't projected on, so their neighbours' counts and shares take in part of that weight.", "The empty d shell of Ca is projected on for the shares, and not for the counts.", "The d shells of Ca and Y are wide enough to take in part of the neighbours' states, so their weight in the filled states and at the Fermi level can be too high."], "structure": {"cell": {"a": 4.049, "c": 8.193}, "sites": [["Ca", "1a", 0, 0, 0], ["Y", "1b", 0, 0, 0.5], ["Cu", "2d", "1/3", "2/3", 0.2584], ["Si", "2d", "1/3", "2/3", 0.7394]], "relaxed_in": "r²SCAN", "starting_structure": "a calculated one from the Alexandria database"}, "values": {"filled_shells": {"Y 4d": {"electrons_per_atom": 2.0, "centre_eV": -2.46, "lower_mark_eV": -7.0, "upper_mark_eV": -0.4}, "Cu 3d": {"electrons_per_atom": 9.7, "centre_eV": -3.28, "lower_mark_eV": -4.0, "upper_mark_eV": -2.4}, "Si 3p": {"electrons_per_atom": 3.7, "centre_eV": -2.13, "lower_mark_eV": -4.5, "upper_mark_eV": -0.4}}, "states_at_the_fermi_level_per_eV_per_atom": 0.25, "mean_states_per_eV_per_atom_in_ranges_from_the_fermi_level": {"−1.5 to 0 eV": 0.65, "−0.3 to 0 eV": 0.44, "0 to 0.3 eV": 0.24, "0 to 1.5 eV": 0.36}, "shares_at_the_fermi_level_percent": {"Si 3p": 52, "Y 4d": 17, "Cu 3d": 13, "Ca 3d": 9, "the rest": 9}, "states_at_the_fermi_level_per_eV_per_atom_of_its_element": {"Ca 3d": 0.13, "Y 4d": 0.26, "Cu 3d": 0.096, "Si 3p": 0.4}}, "ground_state": {"method": "r²SCAN", "program": "our DFT code", "energy_above_hull_meV_per_atom": 0, "magnetic_order": "none"}, "notes_on_the_results": {"notes": ["Within 1.5 eV of the Fermi level the density of states, per eV and atom and averaged over about 0.1 eV, is highest (1.02) at −0.40 eV. It stays above half of that from −1.68 to −0.18 eV, which reaches beyond those 1.5 eV. Within 1.5 eV of the Fermi level it is lowest (0.24) at +0.10 eV."]}, "run_times": {"this_property": ["Our DFT code, r²SCAN single point with density of states, 2 runs (6 atoms, 500 k-points, 2,888-point k-mesh for the density of states): 11 to 14 s each on 16 vCPUs (AMD EPYC).", "Of these, the runs added for the analysis of the shells (methods run: r²SCAN) used 2.9 vCPU-minutes.", "Of these, the runs added for the analysis of the Fermi level (methods run: r²SCAN) used 3.7 vCPU-minutes.", "A calculation may also rest on runs that weren't added for it."]}}